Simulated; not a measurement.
{"formula": "La2NTeF", "space_group": "I-4m2", "property": "refractive index and optical absorption", "method": {"name": "r²SCAN by independent particles, moved to HSE06's gap, without excitons, local fields, phonons or spin–orbit coupling", "program": "dft", "known_error": "In our tests on 54 crystals with direct gaps over 1.2 eV, it missed the refractive index measured below the gap by 3% on average, while Abbe numbers were about a quarter too high, and absorption near the edge was often only half the measured."}, "notes": ["If p, d or f levels of Te form a band edge, spin–orbit coupling mixes them, which can shrink the spread between polarisations. r²SCAN misplaces the f levels of La, so the transitions from or to them are unreliable.", "The onsets share the error of HSE06's gap. In our tests on 150 semiconductors to which it gave 1 to 4 eV, HSE06 missed the measured gap by 0.3 eV on average, and was up to about 1 eV too narrow in ionic ones.", "Coordinates of k are in the reciprocal axes of the conventional cell.", "The remaining notes are on the crystal's structure and ground state.", "The gap in r²SCAN is typically 20 to 30% too narrow, by our tests.", "With spin–orbit coupling a gap in r²SCAN is usually too narrow, so it needn't be nearer the real one than the gap without."], "caution": "Some of these results are doubtful; see the notes after them.", "structure": {"cell": {"a": 4.139, "c": 13.339}, "sites": [["La", "4e", 0, 0, 0.3449], ["N", "2c", 0, 0.5, 0.25], ["Te", "2a", 0, 0, 0], ["F", "2d", 0, 0.5, 0.75]], "relaxed_in": "r²SCAN", "starting_structure": "a calculated one from the Alexandria database"}, "values": {"refractive_index_at_long_wavelengths": 2.59, "electronic_permittivity": 6.72, "refractive_index_at_589_nm": 2.82, "refractive_index_at_589_nm_by_polarisation": {"across c": 2.87, "along c": 2.7}, "birefringence_at_long_wavelengths": 0.107, "birefringence_at_589_nm": 0.174, "abbe_number": 7.5, "onset_of_direct_absorption_at_1_per_μm_eV": 2.77, "onset_above_band_gap_eV": 0.13, "onset_of_direct_absorption_at_10_per_μm_eV": 3.02, "direct_absorption_at_589_nm_per_μm": 0, "efficiency_of_an_ideal_solar_cell_0.5_μm_thick_by_direct_absorption_percent": 7.2}, "ground_state": {"method": "r²SCAN", "program": "dft", "energy_above_hull_meV_per_atom": 79, "magnetic_order": "none"}, "notes_on_the_results": {"notes": ["Every transition is moved up by 0.44 eV, which makes the least direct gap 2.77 eV, as in HSE06. The band gap in HSE06 is 2.63 eV, and without phonons nothing is absorbed between the two.", "The transition across r²SCAN's least direct gap, at a point near k = (0, 0, 0.56), is allowed: its Kane energy 2|p|²/m is 2.30 eV, as a mean over polarisations (3.4 across c and 0.00 along c). That is summed over the 2 transitions within about 0.03 eV of the lowest.", "Some polarisation reaches 1 per μm at 2.77 eV, and at 3.07 eV all of them do, a spread of 0.30 eV. By axis, it is first reached at 2.77 eV across c and 3.07 eV along c.", "Up to 10 eV, the mean ε₂, smoothed, has peaks of 12 at 4.3 eV and 9.3 at 5.7 eV.", "Sunlight (AM1.5G) offers 4.7 mA/cm² above the band gap of 2.63 eV, of which a film 500 nm thick on a mirror, with no reflection at its front, absorbs 3.4 by direct transitions. With only the radiative loss of a perfect absorber with that gap, a film's efficiency would be 7.2%.", "Spin–orbit coupling, which is left out, narrows the least direct gap by 0.27 eV, and may move the onsets by as much. The Abbe number would be lower, with the edge so near to blue light.", "The remaining notes are on the crystal's structure and ground state.", "The crystal lies 79 meV per atom above another structure of this formula, one from our own calculations in space group Cmme."]}, "run_times": {"this_property": ["HSE06 single point with band energies (5 atoms, 72 k-points, bands at 4 k-points): 16 s on 16 vCPUs (AMD EPYC).", "r²SCAN single point with independent-particle optics, 2 runs (5 atoms, 147 k-points): 10 s (1 k-point for the optics, 34 empty bands) and 64 s (46 empty bands) on 4 vCPUs (AMD EPYC).", "Together these used 9.2 vCPU-minutes."]}}